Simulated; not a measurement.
{"formula": "BN", "space_group": "P6_3/mmc", "property": "a dopant's or impurity's charge states, levels and formation energy", "of": {"defect": "In on B's site"}, "series": ["Guests on B's site in BN (P6_3/mmc)", "In on B's site in different crystals"], "results": {"r²SCAN+rVV10": {"method": {"name": "r²SCAN+rVV10 supercell at one k-point, searched from several starting structures in PBEsol, corrected for its size, and set against HSE06's band edges, with the energies of the states that are stable or nearly so from a larger supercell of 200 atoms", "program": "VASP 6.6.1 for the supercells and the alignment of the band edges, and our DFT code for the host's permittivities, gap in HSE06 and competing phases, with our own scripts for the search, the relaxations and the size correction", "known_error": "As it's run here, against 16 measured levels of s and p elements on a site (12 in Si or Ge), this method was 0.09 eV off on average, or 7% of the gap (34% at worst), where guessing mid-gap is 31% off. That passed our mark. It gave no value for 2 more. The tests of the method as it's run here weren't blind: the calculation, and our rules for which values count, were refined after results on those cases had been seen, though nothing was fitted to them. Formation energies were checked only for 8 interstitial 3d metals in Si, and were 0.43 eV (16%) from measured ones on average, and mostly too low.", "formation_energies": "They are VASP's, all lowered by 0.12 eV, which is our DFT code's difference from it on single points at a charge of 0, each with its own elements. That is because VASP's PAW files here are lighter."}, "values": {"host_band_gap_in_HSE06_eV": 5.51, "stable_charges": [1, 0, -1, -2], "further_charges_may_be_stable": true, "transition_levels": [{"charges": "+1/0", "below_conduction_band_eV": 4.66}, {"charges": "0/-1", "above_valence_band_eV": 3.96, "below_conduction_band_eV": 1.55}, {"charges": "-1/-2", "above_valence_band_eV": 3.99, "below_conduction_band_eV": 1.53}], "formation_energy_with_fermi_level_at_valence_band_top_eV": {"+1": 4.54, "0": 5.4, "-1": 9.36, "-2": 13.35}, "formation_energy_with_fermi_level_in_mid_gap_eV": 5.4, "growth_for_these_energies": {"favours_the_defect": "most", "chemical_potentials_from_elements_at_0_K_eV": {"In": 0.0, "B": -1.77}, "in_equilibrium_with": ["elemental In", "N₂ gas at 1000 K and 1 bar"]}, "unpaired_electrons": {"+1": 1, "0": 0, "-1": 1, "-2": 0}, "capture_of_a_carrier": {"charge_before": -1, "captures": "hole", "zero_phonon_line_eV": 3.96, "relaxation_energy_eV": 1.01, "mean_phonon_energy_meV": 63, "huang_rhys_factor": null, "classical_barrier_to_nonradiative_capture_eV": 2.15, "emission_peak_if_radiative_eV": 2.95, "emission_width_at_300_K_eV": 0.65}}, "bader_charges": {"method": "Bader's partition of r²SCAN+rVV10's density in our DFT code, on VASP's structures and spins, in units of e. They are usually much smaller than formal charges.", "by_the_cell's_charge": {"+2": {"guest": 1.73, "atom_that_it_replaces": 2.31, "nearest_neighbours": [{"element": "N", "count": 4, "mean_charge": -1.88, "in_the_perfect_crystal": -2.31}]}, "+1": {"guest": 1.71, "atom_that_it_replaces": 2.31, "nearest_neighbours": [{"element": "N", "count": 4, "mean_charge": -2.01, "in_the_perfect_crystal": -2.31}]}, "0": {"guest": 1.68, "atom_that_it_replaces": 2.31, "nearest_neighbours": [{"element": "N", "count": 4, "mean_charge": -2.15, "in_the_perfect_crystal": -2.31}]}, "−1": {"guest": 1.18, "atom_that_it_replaces": 2.31, "nearest_neighbours": [{"element": "N", "count": 3, "mean_charge": -2.14, "in_the_perfect_crystal": -2.31}]}, "−2": {"guest": 0.85, "atom_that_it_replaces": 2.31, "nearest_neighbours": [{"element": "B", "count": 1, "mean_charge": 2.11, "in_the_perfect_crystal": 2.31}, {"element": "N", "count": 3, "mean_charge": -2.2, "in_the_perfect_crystal": -2.31}]}}}, "second_code": {"method": "Our DFT code repeated the stable states in r²SCAN+rVV10 as single points on VASP's structures and spins, with its own PAW files and its own energies of the elements. It then searched each for a lower electronic state, with the spin free and the atoms held. The structures, the band edges, any change in a larger supercell and any hydrogen-like estimate are taken from the first calculation, so those aren't checked.", "levels_above_valence_band": {"(+1/0)": {"dft_eV": 0.84, "difference_as_percent_of_the_gap": -0.4}, "(0/−1)": {"VASP_eV": 3.96, "dft_eV": 4.03, "difference_as_percent_of_the_gap": 1.3}, "(−1/−2)": {"VASP_eV": 3.99, "dft_eV": 3.98, "difference_as_percent_of_the_gap": -0.2}}, "formation_energy_from_the_elements_in_mid_gap": {"VASP_eV": 7.3, "dft_eV": 7.18, "difference_as_percent": -1.7}, "search_by_charge": {"+2": "It found no state more than 0.05 eV lower.", "+1": "It found no state more than 0.05 eV lower.", "0": "It found no state more than 0.05 eV lower.", "−1": "It found no state more than 0.05 eV lower.", "−2": "It found no state more than 0.05 eV lower."}}, "g0w0": {"method": "Our DFT code ran G₀W₀ from r²SCAN, without spin–orbit coupling, on the host's own cell, with a k-mesh of 6×6×2, and on the defect's closed shells, with the supercell's 96 sites and one k-point. A closed shell's quasiparticle gives the level with the atoms held, and our own code corrects that for the cell's size, taking its charge as a point. VASP's energy of the relaxation that follows is added where an electron leaves, and subtracted where one arrives. A level that takes several electrons at once is the mean of its steps. These levels weren't converged in the cell's size or checked against measurements, and a d or f level can depend strongly on the functional from which G₀W₀ starts.", "host's_gap_eV": 6.34, "levels": {"(+1/0)": {"r²SCAN+rVV10's_level_as_percent_of_HSE06's_gap": 16, "G₀W₀'s_level_above_its_valence_band_eV": 0.89, "as_percent_of_its_gap": 14, "steps": [{"from_charge": 0, "to_charge": 1, "G₀W₀'s_level_with_the_atoms_held_eV": 0.53, "r²SCAN+rVV10's_relaxation_energy_eV": 0.33, "change_in_a_larger_supercell_eV": 0.04}]}, "(0/−1)": {"r²SCAN+rVV10's_level_as_percent_of_HSE06's_gap": 72, "G₀W₀'s_level_above_its_valence_band_eV": 4.4, "as_percent_of_its_gap": 69, "steps": [{"from_charge": 0, "to_charge": -1, "G₀W₀'s_level_with_the_atoms_held_eV": 6.06, "r²SCAN+rVV10's_relaxation_energy_eV": 1.72, "change_in_a_larger_supercell_eV": 0.05}]}, "(−1/−2)": {"r²SCAN+rVV10's_level_as_percent_of_HSE06's_gap": 72, "G₀W₀'s_level_above_its_valence_band_eV": 4.36, "as_percent_of_its_gap": 69, "steps": [{"from_charge": -2, "to_charge": -1, "G₀W₀'s_level_with_the_atoms_held_eV": 3.79, "r²SCAN+rVV10's_relaxation_energy_eV": 0.81, "change_in_a_larger_supercell_eV": -0.25}]}}}}, "HSE06": {"method": {"name": "HSE06 supercell at one k-point, with the atoms relaxed from where r²SCAN+rVV10 left them after a search in PBEsol, and corrected for its size, with r²SCAN+rVV10's changes of energy in a larger supercell of 200 atoms", "program": "Our DFT code, after the semilocal runs in VASP 6.6.1, with our own scripts for the search, the relaxations and the size correction", "known_error": "As it's run here, against 18 measured levels of s and p elements on a site (13 in Si or Ge), this method was 0.08 eV off on average, or 9% of the gap (36% at worst), and mostly too high, where guessing mid-gap is 32% off. That passed our mark. The tests of the method as it's run here weren't blind: the calculation, and our rules for which values count, were refined after results on those cases had been seen, though nothing was fitted to them."}, "values": {"host_band_gap_eV": 5.51, "stable_charges": [1, 0, -2], "transition_levels": [{"charges": "+1/0", "above_valence_band_eV": 0.56, "below_conduction_band_eV": 4.95}, {"charges": "0/-2", "above_valence_band_eV": 4.08, "below_conduction_band_eV": 1.44}]}}, "DD-RSH-CAM": {"method": {"name": "DD-RSH-CAM supercell at one k-point, with the atoms relaxed from where r²SCAN+rVV10 left them after a search in PBEsol, and corrected for its size, with r²SCAN+rVV10's changes of energy in a larger supercell of 200 atoms", "program": "Our DFT code, after the semilocal runs in VASP 6.6.1, with our own scripts for the search, the relaxations and the size correction", "known_error": "As it's run here, against 16 measured levels of s and p elements on a site (13 in Si or Ge), this method was 0.10 eV off on average, or 10% of the gap (42% at worst), and mostly too high, where guessing mid-gap is 31% off. That passed our mark. It gave no value for 2 more. The tests of the method as it's run here weren't blind: the calculation, and our rules for which values count, were refined after results on those cases had been seen, though nothing was fitted to them."}, "values": {"host_band_gap_eV": 6.73, "stable_charges": [1, 0, -2], "further_charges_may_be_stable": true, "transition_levels": [{"charges": "+1/0", "above_valence_band_eV": 1.23, "below_conduction_band_eV": 5.5}, {"charges": "0/-2", "above_valence_band_eV": 4.94, "below_conduction_band_eV": 1.79}]}}}, "formation_energy_from_the_elements_in_mid_gap": {"about": "The guest comes from its element at 0 K, and any atom that it replaces returns to its own, so no compound limits their chemical potentials. The Fermi level is in the middle of HSE06's gap, and each method has its own lowest charge there. The elements have r²SCAN's structures and magnetic orders in each method, but for weak moments and moves worth under 0.05 eV, and any change that r²SCAN found in a larger supercell is added in each. Unless it's noted otherwise, the r²SCAN and rev-vdW-DF2 values are VASP's, shifted by our DFT code's difference from it on single points in r²SCAN. The HSE06 value comes from the same code and supercells as its levels, with no dispersion forces. The rev-vdW-DF2 value comes from single points in VASP on r²SCAN's structures and spins, at each charge within 0.5 eV of the lowest in r²SCAN. HSE06's and rev-vdW-DF2's formation energies haven't been checked against measurements.", "r²SCAN+rVV10": {"program": "VASP, shifted towards our DFT code", "charge": 0, "energy_eV": 7.18}, "HSE06": {"program": "our DFT code", "charge": 0, "energy_eV": 7.48, "by_charge_with_fermi_level_at_valence_band_top_eV": {"+1": 6.92, "0": 7.48, "−2": 15.63}}, "rev-vdW-DF2": {"program": "VASP, shifted towards our DFT code", "charge": 0, "energy_eV": 7.34}, "agreement": {"on_the_sign": "they agree", "spread_eV": 0.3, "spread_as_percent_of_the_mean_size": 4}}, "explaining_quantities": {"about": "These are for the first supercell, and the charges that came out stable, except those whose energy is only an estimate. Each functional relaxes from the last one's structure, and stops once it's predicted to gain under 8 meV more (16 in r²SCAN, after its first step), so distances may be a few hundredths of an Å off its own minimum, or still the last one's. One k-point can split bonds that should be equal, by as much as 6% for a soft centre in a narrow gap, and so a splitting of that size doesn't show a real distortion. A guest's move off its site may be false too. Orbitals are Kohn–Sham ones at the supercell's one k-point, which misses the band edges, and count from that functional's own valence-band top with no correction for the cell's charge, so they aren't transition levels. The nearest atoms needn't all be bonded.", "host_band_edges_on_r²SCAN+rVV10's_structure_with_the_mean_potentials_aligned": {"r²SCAN+rVV10": {"valence_band_top_eV": 0.0, "conduction_band_bottom_eV": 4.76}, "HSE06": {"valence_band_top_eV": -0.55, "conduction_band_bottom_eV": 4.96}}, "host_static_permittivity_in_r²SCAN_principal_values": [3.2, 6.3, 6.3], "r²SCAN+rVV10": {"moments_and_shares": "within VASP's atomic spheres", "nearest_atoms_of_the_replaced_atom_Å": {"N": [1.44, 1.44, 1.44]}, "by_charge": {"+2": {"is_settled": false, "nearest_atoms_Å": {"N": [2.06, 2.06, 2.07, 2.2]}, "guest_off_its_site_Å": 1.34, "largest_move_of_a_host_atom_Å": 0.32, "the_cell's_moment_μB": 2, "moment_on_the_guest_μB": -0.01, "highest_filled_orbital": {"eV": -0.17, "percent_on_the_guest": 0}, "lowest_empty_orbital": {"eV": 0.36, "percent_on_the_guest": 3}}, "+1": {"nearest_atoms_Å": {"N": [1.98, 2.02, 2.08, 2.21]}, "guest_off_its_site_Å": 1.27, "largest_move_of_a_host_atom_Å": 0.31, "the_cell's_moment_μB": 1, "moment_on_the_guest_μB": 0.0, "highest_filled_orbital": {"eV": 0.27, "percent_on_the_guest": 5}, "lowest_empty_orbital": {"eV": 0.64, "percent_on_the_guest": 5}}, "0": {"nearest_atoms_Å": {"N": [1.99, 1.99, 2.0, 2.24]}, "guest_off_its_site_Å": 1.27, "largest_move_of_a_host_atom_Å": 0.34, "the_cell's_moment_μB": 0, "highest_filled_orbital": {"eV": 0.65, "percent_on_the_guest": 8}, "lowest_empty_orbital": {"eV": 4.46, "percent_on_the_guest": 48}}, "-1": {"nearest_atoms_Å": {"N": [2.04, 2.07, 2.12]}, "guest_off_its_site_Å": 1.03, "largest_move_of_a_host_atom_Å": 0.69, "the_cell's_moment_μB": 1, "moment_on_the_guest_μB": 0.34, "highest_filled_orbital": {"eV": 2.38, "percent_on_the_guest": 50}, "lowest_empty_orbital": {"eV": 3.62, "percent_on_the_guest": 54}}, "-2": {"nearest_atoms_Å": {"N": [2.11, 2.12, 2.38], "B": [2.5, 2.58, 2.59]}, "guest_off_its_site_Å": 1.06, "largest_move_of_a_host_atom_Å": 1.17, "the_cell's_moment_μB": 0, "highest_filled_orbital": {"eV": 2.19, "percent_on_the_guest": 44}, "lowest_empty_orbital": {"eV": 5.01, "percent_on_the_guest": 4}}}}, "HSE06": {"moments_and_shares": "Hirshfeld's and Voronoi's, in our DFT code", "nearest_atoms_of_the_replaced_atom_Å": {"N": [1.44, 1.44, 1.44]}, "by_charge": {"+1": {"nearest_atoms_Å": {"N": [2.0, 2.0, 2.06, 2.2]}, "guest_off_its_site_Å": 1.25, "largest_move_of_a_host_atom_Å": 0.28, "the_cell's_moment_μB": 1, "moment_on_the_guest_μB": 0.03, "highest_filled_orbital": {"eV": 0.2, "percent_on_the_guest": 2}, "lowest_empty_orbital": {"eV": 1.37, "percent_on_the_guest": 3}}, "0": {"nearest_atoms_Å": {"N": [1.97, 1.97, 1.98, 2.23]}, "guest_off_its_site_Å": 1.23, "largest_move_of_a_host_atom_Å": 0.34, "the_cell's_moment_μB": 0, "highest_filled_orbital": {"eV": 0.45, "percent_on_the_guest": 3}, "lowest_empty_orbital": {"eV": 5.46, "percent_on_the_guest": 20}}, "-2": {"nearest_atoms_Å": {"N": [2.09, 2.09, 2.34], "B": [2.39, 2.59, 2.59]}, "guest_off_its_site_Å": 1.03, "largest_move_of_a_host_atom_Å": 1.13, "the_cell's_moment_μB": 0, "highest_filled_orbital": {"eV": 2.36, "percent_on_the_guest": 29}, "lowest_empty_orbital": {"eV": 5.76, "percent_on_the_guest": 2}}}}, "DD-RSH-CAM": {"moments_and_shares": "Hirshfeld's and Voronoi's, in our DFT code", "nearest_atoms_of_the_replaced_atom_Å": {"N": [1.44, 1.44, 1.44]}, "by_charge": {"+2": {"is_settled": false, "nearest_atoms_Å": {"N": [2.04, 2.07, 2.07, 2.13]}, "guest_off_its_site_Å": 1.32, "largest_move_of_a_host_atom_Å": 0.27, "the_cell's_moment_μB": 2, "moment_on_the_guest_μB": 0.03, "highest_filled_orbital": {"eV": -0.09, "percent_on_the_guest": 1}, "lowest_empty_orbital": {"eV": 2.39, "percent_on_the_guest": 2}}, "+1": {"nearest_atoms_Å": {"N": [1.98, 1.98, 2.07, 2.18]}, "guest_off_its_site_Å": 1.21, "largest_move_of_a_host_atom_Å": 0.22, "the_cell's_moment_μB": 1, "moment_on_the_guest_μB": 0.03, "highest_filled_orbital": {"eV": 0.08, "percent_on_the_guest": 1}, "lowest_empty_orbital": {"eV": 2.95, "percent_on_the_guest": 3}}, "0": {"nearest_atoms_Å": {"N": [1.96, 1.97, 1.97, 2.25]}, "guest_off_its_site_Å": 1.17, "largest_move_of_a_host_atom_Å": 0.31, "the_cell's_moment_μB": 0, "highest_filled_orbital": {"eV": 0.35, "percent_on_the_guest": 2}, "lowest_empty_orbital": {"eV": 6.63, "percent_on_the_guest": 27}}, "-2": {"nearest_atoms_Å": {"N": [2.09, 2.09, 2.33], "B": [2.45, 2.59, 2.6]}, "largest_move_of_a_host_atom_Å": 1.13, "the_cell's_moment_μB": 0, "highest_filled_orbital": {"eV": 2.72, "percent_on_the_guest": 32}, "lowest_empty_orbital": {"eV": 7.01, "percent_on_the_guest": 2}}}}}, "structure": {"host": {"relaxed_in": "r²SCAN+rVV10", "relaxed_by": "our DFT code", "cell": {"a": 2.501, "c": 6.529}, "sites": [["B", "2c", "1/3", "2/3", 0.25], ["N", "2d", "1/3", "2/3", 0.75]], "starting_structure": "a measured one from the Crystallography Open Database"}, "defect_in_r²SCAN+rVV10": {"supercell_vectors_Å": [[3.751, -6.497, 6.529], [-7.502, 0.0, 6.529], [-5.001, -8.662, 0.0]], "the_16_nearest_atoms_from_the_guest_by_charge_Å": {"+2, not settled": [["N", 0.06, 1.62, -1.28], ["N", -1.32, -0.78, -1.39], ["N", 1.47, -0.8, -1.22], ["N", 0.07, 0.01, 2.2], ["B", -1.23, -0.74, 2.24], ["B", 0.07, 1.51, 2.23], ["B", 1.37, -0.74, 2.22], ["B", -2.49, 0.03, -1.5], ["B", -1.19, -2.2, -1.53], ["B", -1.23, 2.23, -1.45], ["B", 1.34, -2.22, -1.45], ["B", 1.35, 2.21, -1.45], ["B", 2.63, 0.02, -1.41], ["N", -2.45, 1.47, -1.46], ["N", -2.43, 0.01, 2.11], ["N", -1.18, -2.16, 2.12]], "+1": [["N", -1.49, -0.82, 1.02], ["N", 1.35, -0.79, 1.27], ["N", -0.05, 1.59, 1.33], ["N", -0.06, -0.02, -2.21], ["B", 1.24, -0.77, -2.26], ["B", -0.06, 1.47, -2.26], ["B", -1.35, -0.77, -2.25], ["B", 1.22, -2.21, 1.32], ["B", -1.35, -2.2, 1.26], ["B", 2.52, -0.03, 1.4], ["B", 1.24, 2.17, 1.47], ["B", -2.63, -0.05, 1.25], ["B", -1.36, 2.17, 1.39], ["N", -0.06, -2.9, 1.26], ["N", 2.47, 1.43, 1.43], ["N", -2.58, 1.41, 1.29]], "0": [["N", -1.48, -0.84, 1.03], ["N", -0.03, 1.66, 1.09], ["N", 1.4, -0.83, 1.15], ["N", -0.03, -0.01, -2.24], ["B", 1.25, -0.75, -2.25], ["B", -0.03, 1.48, -2.27], ["B", -1.32, -0.75, -2.27], ["B", 2.53, -0.03, 1.3], ["B", 1.27, -2.21, 1.28], ["B", 1.22, 2.22, 1.33], ["B", -1.3, 2.23, 1.26], ["B", -1.33, -2.2, 1.28], ["B", -2.6, -0.02, 1.23], ["N", 2.47, 1.44, 1.29], ["N", -0.03, -2.9, 1.25], ["N", -2.54, 1.44, 1.21]], "-1": [["N", -1.75, -0.88, 0.57], ["N", -0.37, 1.52, 1.36], ["N", 1.03, -0.89, 1.62], ["B", 2.19, -0.11, 1.43], ["B", 0.88, 2.15, 1.38], ["B", 0.94, -2.25, 1.26], ["N", -0.37, -0.07, -2.75], ["B", 0.89, -0.79, -2.59], ["B", -1.6, 2.14, 1.12], ["N", 2.15, 1.38, 1.37], ["B", -1.64, -2.23, 0.92], ["B", -0.36, 1.38, -2.59], ["B", -2.88, -0.08, 0.82], ["N", -0.35, -2.94, 1.05], ["B", -1.62, -0.79, -2.6], ["N", -2.85, 1.38, 0.9]], "-2": [["N", -1.38, -1.27, 0.97], ["N", 1.36, -1.27, 1.01], ["N", -0.02, 1.19, 2.06], ["B", -0.01, 0.9, -2.34], ["B", 1.23, 1.71, 1.49], ["B", -1.26, 1.71, 1.48], ["N", -0.01, -0.54, -2.77], ["B", 2.53, -0.54, 1.18], ["B", -2.55, -0.54, 1.14], ["N", 2.49, 0.94, 1.31], ["N", -2.51, 0.93, 1.29], ["B", 1.27, -2.66, 0.94], ["B", -1.29, -2.66, 0.93], ["B", 1.24, -1.24, -2.61], ["B", -1.26, -1.24, -2.62], ["N", 1.24, 1.66, -2.49]]}}}, "notes": {"on all the methods": ["Charges from +2 to −4 were calculated, in a supercell of 96 atoms whose images lie 9.9 Å apart. There, at one mean-value k-point, away from Γ, VASP relaxed 70 defect structures with PBEsol, and then, with r²SCAN+rVV10, the best at each charge that the defect held. A relaxation stops, often at its first step in the second functional, once it is predicted to gain under 4 meV more in the first or 8 meV in the second (16 after its first step), and that gain is counted. One that runs out of steps may have up to 50 meV left. The size correction (after Kumagai and Oba) uses a static permittivity of 3.2 to 6.3 by axis. Of the structures in PBEsol, 36 began from random distortions, at charges of +2, +1, 0, −1 and −2. Where PBEsol left other forms near the best there, the lowest few were relaxed in r²SCAN+rVV10 too. Last, six in PBEsol began from the best structure of a nearby charge. That stage, with its finds carried to nearby charges, lowered the first supercell's own state by 0.07 eV at −1.", "Each layer's mean position in its plane was held, since in a supercell one defect can make whole layers slide, as it couldn't in a large crystal.", "An electron that might trap itself beside it wasn't sought.", "Only the nearest neighbours are listed, so longer bonds may be left out.", "Every value leaves out spin–orbit coupling, which in r²SCAN+rVV10 hardly changes the host's gap.", "The host was relaxed with its symmetry kept. On a coarser k-mesh that both codes took, VASP's gap with the supercell's PAW files differs from our DFT code's in HSE06 by −0.008 eV (−0.1%), and in DD-RSH-CAM by −0.008 eV (−0.1%).", "DD-RSH-CAM's share of exact exchange comes from the electronic permittivity in r²SCAN, and wasn't made self-consistent. Fitted to the screening in the random-phase approximation on r²SCAN's bands, its inverse range is 1.42 Å⁻¹.", "The search can still miss a lower structure. In 91 settled defects of a random sample, twelve further random starting structures at each charge that they held lowered the least energy at some Fermi level by over 0.1 eV in 11, in r²SCAN's first supercell. The median of those falls was 0.4 eV (17% of the gap), and the largest 1.9 eV. Counting unstable charges too, 27 of 424 states fell by over 0.1 eV. This record's values include no such further random structures.", "At a charge of −1, the stage with random starts replaced the search's earlier state, for a gain of under 0.5 eV. That earlier state didn't go on to any larger supercell or hybrid, where it could be the lower. ", "To scale any error here, 0.1 eV is 1.8% of this crystal's gap in HSE06. The tests and other runs of ours that the methods' notes cite mostly used earlier builds of the programs."], "on r²SCAN+rVV10": ["Aligned by the mean electrostatic potential, HSE06's valence-band top lies 0.55 eV below r²SCAN+rVV10's, and its conduction-band bottom 0.21 eV above r²SCAN+rVV10's, whose gap is 4.76 eV with the supercell's settings. Unless it is said below, a deep level stays put while those edges move, so its depth changes by that edge's shift.", "With r²SCAN+rVV10, VASP also relaxed the states that are stable or nearly so in a larger supercell, of 200 atoms whose images lie 12.5 Å apart, and corrected them likewise. That changed their energies by −0.24 eV at +2, −0.05 eV at +1, −0.01 eV at 0, +0.04 eV at −1 and −0.21 eV at −2. The results include those changes, while the structures and the relaxation that follows a capture are the first cell's. Any other charge takes the change of the nearest one that was repeated. Counting from the valence-band top, the first cell alone gave (+1/0) at 0.82 eV; (0/−1) at 3.91 eV; (−1/−2) at 4.24 eV. Not all of that is settled. A still larger cell might move (+2/+1) and (−1/−2) by up to as much again, either way.", "At a charge of 0, it has 4 N at 1.99 to 2.24 Å, where B had 3 N at 1.44 Å, and lies 1.3 Å off the site. At a charge of −1, with one unpaired electron and 54% of the atoms' spin on one In, it has 3 N at 2.04 to 2.12 Å, where B had 3 N at 1.44 Å, and lies 1.0 Å off the site. At a charge of +1, with one unpaired electron and 49% of the atoms' spin on one N, it has 4 N at 1.98 to 2.21 Å, where B had 3 N at 1.44 Å, and lies 1.3 Å off the site. At a charge of +2, with two unpaired electrons and 68% of the atoms' spin on three N, it has 4 N at 2.06 to 2.20 Å, where B had 3 N at 1.44 Å, and lies 1.3 Å off the site. At a charge of −2, it has 3 N at 2.11 to 2.38 Å and 1 B at 2.50 Å, where B had 3 N at 1.44 Å, and lies 1.1 Å off the site, and one N atom has moved 1.2 Å off its site.", "At a charge of −1 the defect can capture a hole from the valence-band top, which frees 3.96 eV. The atoms then move, by 6.7 amu^½ Å in mass-weighted distance, and give 1.01 eV to phonons, so the emission peaks at 2.95 eV. Of that relaxation, 0.13 eV is the correction for the cell's size, mostly for the ions' polarisation beyond it. The motion and its forces are only those within the cell. By the forces that set off that motion, the phonons' mean energy is 63 meV. That makes the band 0.59 eV wide at half its height in the cold, and 0.65 eV at 300 K. The two states' parabolas cross 2.2 eV up, which is the classical barrier to capture without light. Any error in HSE06's gap passes into these energies. Stiff modes rule the phonons' mean energy, and far softer ones the atoms' motion, so that Huang–Rhys factor can't be trusted. In our tests of an earlier version of this method in GaN, emission peaks were 0.15 to 0.9 eV too low, or 4 to 26% of its gap.", "At a charge of +2 the last hole lies on the host, is repelled by the defect, and is bound by less than the valence-band top moves from r²SCAN to HSE06, so that charge isn't counted. Whether a charge more positive than +1 is stable isn't known, since that turns on an energy that this method can't give.", "These numbers aren't settled, and are only for information. With the Fermi level at the valence-band top, the formation energy came out at 4.49 eV at a charge of +2. Counted from the valence-band top, the runs put the level (+2/+1) at 0.05 eV.", "With the Fermi level at the valence-band top, the formation energy is 20.27 eV at a charge of −3 and 27.35 eV at −4. By these runs those charges are never stable, and in a larger cell the defect may not keep them.", "N₂ is taken as no richer than at 1000 K and 1 bar, and all else is at 0 K.", "The supercell's shape and volume were held, and the strain around this In reaches its images, so the formation energies may be too high or too low.", "The charge −1 is stable by only 0.01 eV, which is within this method's error, so it may not be stable at all. HSE06 often makes so wide a gap too narrow, by a few tenths of an eV or, in the widest, by over 2 eV, so levels may lie further from one edge or both than is given, and one just inside the true gap may be missed. The edges' error also passes into the formation energies of charged states, and of those with a shallow or localised carrier.", "The chemical potentials rest on energies at 0 K in r²SCAN+rVV10, by our DFT code, of the elements, the host and any competing phases, each relaxed within its symmetry and searched for lower magnetic states in small cells. Those phases were picked from lists of known and predicted crystals by earlier calculations and learned potentials' estimates, so one may have been missed. Unmeasured cells that seem to be only the host with a little of the guest weren't counted."], "on HSE06": ["Our DFT code then relaxed the perfect cell and seven of the defect's structures in HSE06, on the same lattice but without dispersion forces. The perfect cell's atoms hardly moved. The valence-band top is the perfect cell's highest level, moved by HSE06's step from its k-point to the true top, and the gap of 5.5 eV is HSE06's by our DFT code.", "At each structure's end our DFT code searched for a lower electronic state, with the net spin free. The atoms were held in that search, so it can miss a state that is lower only once they have moved. For the states that count it found none more than 0.03 eV lower.", "With r²SCAN+rVV10, VASP also relaxed the states that are stable or nearly so in a larger supercell, of 200 atoms whose images lie 12.5 Å apart, and corrected them likewise. That changed their energies by −0.24 eV at +2, −0.05 eV at +1, −0.01 eV at 0, +0.04 eV at −1 and −0.21 eV at −2. HSE06 wasn't run in that cell, and its energies at those charges are given the same changes. A still larger cell might move a level by up to as much again, either way. Any other charge takes the change of the nearest one that was repeated.", "As the Fermi level rises through the gap, the defect's charge goes from +1 to 0, then −2. (+1/0) lies 0.56 eV above the valence-band top and 4.95 eV below the conduction-band bottom. (0/−2) lies 4.08 eV above the valence-band top and 1.44 eV below the conduction-band bottom. It takes more than one electron at once (negative U), and there the charge −1 lies 0.16 eV higher.", "Counting from the valence-band top, the study from r²SCAN+rVV10's energies, in the same gap, has (+2/+1) at 0.05 eV; (+1/0) at 0.86 eV; (0/−1) at 3.96 eV; (−1/−2) at 3.99 eV. Not all of that study's levels are settled.", "At a charge of 0, it has 4 N at 1.97 to 2.23 Å, where B had 3 N at 1.44 Å, and lies 1.2 Å off the site. At a charge of +1, with one unpaired electron and 57% of the atoms' spin on one N, it has 4 N at 2.00 to 2.20 Å, where B had 3 N at 1.44 Å, and lies 1.2 Å off the site. At a charge of −2, it has 3 N at 2.09 to 2.34 Å and 1 B at 2.39 Å, where B had 3 N at 1.44 Å, and lies 1.0 Å off the site, and one N atom has moved 1.1 Å off its site.", "The defect's own relaxation in HSE06 gained 0.05 eV at +2, 0.04 eV at +1, 0.04 eV at 0, 0.04 eV at −1, 0.06 eV at −2, 0.04 eV at −3 and 0.04 eV at −4.", "The following capture's numbers are only for information, and aren't settled, since one of its two states isn't counted as stable. At a charge of −2 the defect can capture a hole from the valence-band top, which frees 3.92 eV. The atoms then move, by 5.2 amu^½ Å in mass-weighted distance, and give 0.86 eV to phonons, so the emission peaks at 3.06 eV. Of that relaxation, 0.06 eV is the correction for the cell's size, mostly for the ions' polarisation beyond it. The motion and its forces are only those within the cell. By the forces that set off that motion, the phonons' mean energy is 86 meV, and so the Huang–Rhys factor is 10. That makes the band 0.64 eV wide at half its height in the cold, and 0.66 eV at 300 K. The two states' parabolas cross 2.7 eV up, which is the classical barrier to capture without light. Any error in HSE06's gap passes into these energies. This capture is at the level (−1/−2), 3.92 eV above the valence-band top and 1.59 eV below the conduction-band bottom. That isn't among the levels above, since the state at a charge of −1 misses being stable by 0.16 eV where it comes nearest. In that state, with one unpaired electron and 45% of the atoms' spin on one In, it has 3 N at 2.02 to 2.09 Å, where B had 3 N at 1.44 Å, and lies 1.0 Å off the site.", "HSE06 often makes so wide a gap too narrow, by a few tenths of an eV or, in the widest, by over 2 eV, so levels may lie further from one edge or both than is given, and one just inside the true gap may be missed.", "The search can miss holes that are trapped on separate anions, and the hybrid was given a further start for them only where its notes say so, on one choice of atoms. So a state with several holes may lie lower than any here, by some tenths of an eV or more, which would move or add levels on the valence band's side."], "on DD-RSH-CAM": ["Our DFT code then relaxed the perfect cell and seven of the defect's structures in DD-RSH-CAM, on the same lattice but without dispersion forces. The perfect cell's atoms hardly moved. The valence-band top is the perfect cell's highest level, moved by DD-RSH-CAM's step from its k-point to the true top, and the gap of 6.7 eV is DD-RSH-CAM's by our DFT code. DD-RSH-CAM's share of exact exchange falls from 100% at short range to 26% at long range, which is the inverse of the crystal's electronic permittivity, and is half way between at 0.3 Å.", "A charge of +2 isn't counted, since in r²SCAN the last carrier at +2 lies on the host, and is repelled by the defect.", "At each structure's end our DFT code searched for a lower electronic state, with the net spin free. The atoms were held in that search, so it can miss a state that is lower only once they have moved. For the states that count it found none more than 0.03 eV lower.", "With r²SCAN+rVV10, VASP also relaxed the states that are stable or nearly so in a larger supercell, of 200 atoms whose images lie 12.5 Å apart, and corrected them likewise. That changed their energies by −0.24 eV at +2, −0.05 eV at +1, −0.01 eV at 0, +0.04 eV at −1 and −0.21 eV at −2. DD-RSH-CAM wasn't run in that cell, and its energies at those charges are given the same changes. A still larger cell might move a level by up to as much again, either way. Any other charge takes the change of the nearest one that was repeated.", "As the Fermi level rises through the gap, the defect's charge seems to go from +2 to +1, then 0, then −2. (+2/+1) isn't settled, and came out 0.36 eV above the valence-band top and 6.37 eV below the conduction-band bottom. (+1/0) lies 1.23 eV above the valence-band top and 5.50 eV below the conduction-band bottom. (0/−2) lies 4.94 eV above the valence-band top and 1.79 eV below the conduction-band bottom. It takes more than one electron at once, but there the charge −1 lies 0.09 eV higher, so near that a negative U isn't shown.", "Counting from the valence-band top, the study from r²SCAN+rVV10's energies, in HSE06's gap of 5.5 eV, has (+2/+1) at 0.05 eV; (+1/0) at 0.86 eV; (0/−1) at 3.96 eV; (−1/−2) at 3.99 eV. That puts (+2/+1) 5.46 eV, (+1/0) 4.65 eV, (0/−1) 1.55 eV and (−1/−2) 1.52 eV below HSE06's conduction-band bottom. Not all of that study's levels are settled.", "At a charge of 0, it has 4 N at 1.96 to 2.25 Å, where B had 3 N at 1.44 Å, and lies 1.2 Å off the site. At a charge of +1, with one unpaired electron and 66% of the atoms' spin on one N, it has 4 N at 1.98 to 2.18 Å, where B had 3 N at 1.44 Å, and lies 1.2 Å off the site. At a charge of +2, with two unpaired electrons and 75% of the atoms' spin on three N, it has 4 N at 2.04 to 2.13 Å, where B had 3 N at 1.44 Å, and lies 1.3 Å off the site. At a charge of −2, it has 3 N at 2.09 to 2.33 Å and 1 B at 2.45 Å, where B had 3 N at 1.44 Å, and lies 1.0 Å off the site, and one N atom has moved 1.1 Å off its site.", "The defect's own relaxation in DD-RSH-CAM gained 0.10 eV at +2, 0.13 eV at +1, 0.10 eV at 0, 0.12 eV at −1, 0.11 eV at −2, 0.10 eV at −3 and 0.09 eV at −4.", "The following capture's numbers are only for information, and aren't settled, since one of its two states isn't counted as stable. At a charge of −2 the defect can capture a hole from the valence-band top, which frees 4.85 eV. The atoms then move, by 5.1 amu^½ Å in mass-weighted distance, and give 0.99 eV to phonons, so the emission peaks at 3.87 eV. Of that relaxation, 0.06 eV is the correction for the cell's size, mostly for the ions' polarisation beyond it. The motion and its forces are only those within the cell. By the forces that set off that motion, the phonons' mean energy is 82 meV, and so the Huang–Rhys factor is 12. That makes the band 0.67 eV wide at half its height in the cold, and 0.70 eV at 300 K. The two states' parabolas cross 3.8 eV up, which is the classical barrier to capture without light. Any error in DD-RSH-CAM's gap passes into these energies. This capture is at the level (−1/−2), 4.85 eV above the valence-band top and 1.88 eV below the conduction-band bottom. That isn't among the levels above, since the state at a charge of −1 misses being stable by 0.09 eV where it comes nearest. In that state, with one unpaired electron and 46% of the atoms' spin on one In, it has 3 N at 2.03 to 2.07 Å, where B had 3 N at 1.44 Å, and lies 1.0 Å off the site.", "The search can miss holes that are trapped on separate anions, and the hybrid was given a further start for them only where its notes say so, on one choice of atoms. So a state with several holes may lie lower than any here, by some tenths of an eV or more, which would move or add levels on the valence band's side."]}, "run_times": ["HSE06 single point, with a search for lower states, in our DFT code (96 atoms): 127 s on 8 vCPUs (AMD EPYC).", "HSE06 relaxation, with a search for lower states, in our DFT code, 2 runs (96 atoms): 59 to 886 s each on 8 vCPUs (AMD EPYC, Intel Xeon).", "HSE06 band edges of the host in our DFT code (4 atoms): 4 s on 16 vCPUs (AMD EPYC).", "HSE06 relaxation, with a search for lower states, in our DFT code, 7 runs (96 atoms): 12 to 27 s each on one H200.", "DD-RSH-CAM single point, with a search for lower states, in our DFT code (96 atoms): 214 s on 8 vCPUs (AMD EPYC).", "DD-RSH-CAM relaxation, with a search for lower states, in our DFT code, 2 runs (96 atoms): 92 to 1,660 s each on 8 vCPUs (AMD EPYC, Intel Xeon).", "DD-RSH-CAM band edges of the host in our DFT code (4 atoms): 5 s on 16 vCPUs (AMD EPYC).", "DD-RSH-CAM relaxation, with a search for lower states, in our DFT code, 7 runs (96 atoms): 20 to 41 s each on one H200.", "HSE06 single point, with a search for lower states, in our DFT code (96 atoms): 11 s on one H200.", "DD-RSH-CAM single point, with a search for lower states, in our DFT code (96 atoms): 16 s on one H200.", "HSE06 single point of a reference in our DFT code, 2 runs (1 to 12 atoms): 19 to 24 s each on 8 vCPUs (AMD EPYC).", "r²SCAN+rVV10 single point, with a search for lower states, in our DFT code, 6 runs (96 atoms): 38 to 168 s each on 8 vCPUs (AMD EPYC).", "r²SCAN+rVV10 single point of a reference in our DFT code, 2 runs (1 to 12 atoms): 5 to 7 s each on 8 vCPUs (AMD EPYC).", "G₀W₀ of the host in our DFT code (4 atoms): 4 s on 32 vCPUs (AMD EPYC).", "G₀W₀ of a doped supercell in our DFT code, 2 runs (96 atoms): 34 to 35 s each on 16 vCPUs (AMD EPYC)."]}